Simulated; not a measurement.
{"formula": "ZrTi3Ru2", "space_group": "P4/mmm", "property": "Mössbauer parameters", "of": {"nucleus": "99Ru"}, "method": {"name": "r²SCAN", "program": "dft", "known_error": "In our tests its isomer shifts missed 11 measured ones by 0.06 mm/s on average, of a range of 1.9."}, "notes": ["The parameters are for atoms at rest. Velocities are for the γ ray of 89.4 keV. The coupling is eQVzz, for the excited level's tabulated quadrupole moment Q of +231 mb (Stone, IAEA, INDC(NDS)-0833, 2021).", "The isomer shift is against Ru metal, from the density at the nucleus by a straight line that is fitted to the measured shifts of 11 sites. Four of those are complex ions, which we calculated in salts of our own choice. We haven't compared this nucleus's calculated couplings with measured ones."], "caution": "Some of these results are doubtful; see the notes after them.", "structure": {"cell": {"a": 3.09, "c": 10.153}, "sites": [["Zr", "1a", 0, 0, 0], ["Ti", "1d", 0.5, 0.5, 0.5], ["Ti", "2h", 0.5, 0.5, 0.202], ["Ru", "2g", 0, 0, 0.3487]], "relaxed_in": "r²SCAN", "starting_structure": "a calculated one from the Alexandria database"}, "values": {"sites": {"Ru": {"isomer_shift_mm_per_s": 0.04, "quadrupole_coupling_mm_per_s": -0.02}}}, "ground_state": {"method": "r²SCAN", "program": "dft", "energy_above_hull_meV_per_atom": 43, "magnetic_order": "none"}, "notes_on_the_results": {"notes": ["At Ru, a coarser mesh of k-points changes the quadrupole coupling by 0.01 mm/s.", "So its gradient, in 10²¹ V/m², isn't given as a value: Vzz = −0.30 along c and η = 0.", "By Löwdin's projections, Ru's d orbitals hold 7.44 electrons, and dxy + dx²−y² − (dxz + dyz)/2 − dz² is −0.04, with z along the axis of Vzz. These counts move charge from anions to cations, so they compare only between sites with like neighbours, and to about 0.03 electron. A positive imbalance makes Vzz more positive, but uneven p orbitals, which aren't counted, often outweigh it."]}, "run_times": {"this_property": ["r²SCAN single point with electric field gradients (6 atoms, 4,056 k-points): 12 s on 16 vCPUs (AMD EPYC).", "r²SCAN single point with electric field gradients (6 atoms, 1,936 k-points): 21 s on 4 vCPUs (AMD EPYC).", "r²SCAN single point (6 atoms, 968 k-points): 16 s on 4 vCPUs (AMD EPYC).", "Together these used 5.7 vCPU-minutes."]}}